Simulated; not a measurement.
{"formula": "RbNa2YCl6", "space_group": "R3", "property": "effective masses", "method": {"name": "r²SCAN+rVV10 without spin–orbit coupling or phonons, as the bare bands' conductivity masses, averaged over each edge's carriers at 300 K", "program": "The DFT code and BoltzTraP2 26.3.1"}, "notes": ["A carrier's mass is the harmonic mean over directions.", "The distance to the next band is the least at one k-point, among the states within 0.1 eV of the edge.", "Coordinates of k are in the reciprocal axes of the conventional cell.", "The remaining notes are on the crystal's structure and ground state.", "The gap of a halide in r²SCAN+rVV10 is typically 25 to 35% too narrow, by our tests."], "caution": "Some of these results are doubtful; see the notes after them.", "structure": {"cell": {"a": 7.098, "c": 19.275}, "sites": [["Rb", "3a", 0, 0, 0], ["Na", "3a", 0, 0, 0.2048], ["Na", "3a", 0, 0, 0.7224], ["Y", "3a", 0, 0, 0.5278], ["Cl", "9b", 0.0137, 0.3421, 0.1247], ["Cl", "9b", 0.0974, 0.7451, 0.284]], "relaxed_in": "r²SCAN+rVV10", "starting_structure": "a calculated one from the Alexandria database"}, "values": {"electron_mass_mₑ": 11, "electron_masses_by_direction_mₑ": {"in the ab plane": 14, "along c": 7.7}, "electron_density_of_states_mass_mₑ": 18, "effective_density_of_conduction_states_at_300_K_per_cm3": 1.9e+21, "conduction_bottom_at": "near k = (0.33, 0, 0)", "distance_to_the_next_conduction_band_eV": 0.01, "hole_mass_mₑ": 7.5, "hole_masses_by_direction_mₑ": {"in the ab plane": 5.6, "along c": 22}, "hole_density_of_states_mass_mₑ": 16, "effective_density_of_valence_states_at_300_K_per_cm3": 1.6e+21, "valence_top_at": "near k = (0, 0.39, 0.61)", "distance_to_the_next_valence_band_eV": 0.0}, "ground_state": {"method": "r²SCAN+rVV10", "program": "dft", "energy_above_hull_meV_per_atom": 36, "magnetic_order": "none"}, "notes_on_the_results": {"on_the_method": {"known_error": "We have no test on bands as narrow as its electrons' and holes', whose masses depend strongly on the functional, and whose real carriers often hop as small polarons."}}, "run_times": {"this_property": ["r²SCAN+rVV10 single point with band energies, 2 runs (10 atoms, 50 k-points): 12 s (bands at 2 k-points) and 23 s (bands at 40 k-points) on 4 vCPUs (Intel Xeon).", "r²SCAN+rVV10 single point with band energies, 4 runs (10 atoms, 50 k-points): from 9 s (bands at 43 k-points) to 32 s (bands at 320 k-points) on 16 vCPUs (Intel Xeon), summing to 85 s.", "BoltzTraP2, band interpolation and Boltzmann transport (10 atoms, 12 bands, 332 irreducible k-points): 4 s on 4 vCPUs (AMD EPYC).", "Together these used 25 vCPU-minutes."]}}